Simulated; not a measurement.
{"formula": "BaYAuSe3", "space_group": "Cmcm", "property": "band gap under pressure", "method": {"name": "r²SCAN+rVV10, from cells of slightly less and more volume with the shape and atoms relaxed, at 0 K", "program": "dft", "known_error": "In our tests of r²SCAN on nine mostly stiff crystals without moments, the gap's dE/d ln V was on average 1.0 eV from the measured one and its dE/dP 7 meV per GPa, though a soft crystal's error per GPa can be many times that."}, "notes": ["The slopes leave out spin–orbit coupling, which can change them.", "The remaining notes are on the crystal's structure and ground state.", "The gap in r²SCAN+rVV10 is typically 20 to 30% too narrow, by our tests."], "caution": "Some of these results are doubtful; see the notes after them.", "values": {"gap_slope_with_pressure_meV_per_GPa": -22.0, "gap_slope_with_log_volume_eV": 1.17, "least_direct_gap_slope_with_log_volume_eV": 0.49, "hydrostatic_bulk_modulus_GPa": 53.3}, "structure": {"cell": {"a": 4.213, "b": 14.101, "c": 10.664}, "sites": [["Ba", "4c", 0, 0.2481, 0.25], ["Y", "4a", 0, 0, 0], ["Au", "4c", 0, 0.5368, 0.25], ["Se", "4c", 0, 0.9213, 0.25], ["Se", "8f", 0, 0.3615, 0.5485]], "relaxed_in": "r²SCAN+rVV10", "starting_structure": "a calculated one from the Alexandria database"}, "ground_state": {"method": "r²SCAN+rVV10", "program": "dft", "energy_above_hull_meV_per_atom": 16, "band_gap_eV": 1.5, "band_gap_with_spin_orbit_eV": 1.45, "magnetic_order": "none"}, "notes_on_the_results": {"notes": ["With 2% less and more volume (steps of 0.02 in ln V), and the shape and atoms relaxed, the pressure changes by +1.11 and −1.02 GPa, which is a bulk modulus of 53.3 GPa. Each 1% of volume changes a by 0.27%, b by 0.39% and c by 0.33%.", "The r²SCAN+rVV10 gap changes by −25 meV when squeezed and by +22 meV when stretched, so dE/d ln V is 1.17 eV and dE/dP is −22.0 meV per GPa.", "The least direct gap changes by −13 meV when squeezed and by +7 meV when stretched, so its dE/d ln V is 0.49 eV and its dE/dP is −9.2 meV per GPa. The two sides differ, so that slope is rough.", "A slope of under 1 eV in the volume is within the method's error, so even its sign is unsure."]}, "run_times": {"this_property": ["r²SCAN+rVV10 relaxation in a fixed cell, 6 runs (12 atoms, 144 k-points): from 7 s (2 steps) to 22 s (4 steps) on 16 vCPUs (AMD EPYC), summing to 87 s.", "r²SCAN+rVV10 single point with band energies, 3 runs (12 atoms, 48 k-points, bands at 55 k-points): 5 to 10 s each on 16 vCPUs (AMD EPYC), summing to 24 s.", "Together these used 30 vCPU-minutes."]}}